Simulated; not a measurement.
{"formula": "AgGaMo2O8", "space_group": "P-3m1", "property": "relaxed structure and formation energy", "method": {"name": "r²SCAN", "program": "dft", "known_error": "On oxides and halides in our tests, it missed measured formation enthalpies by 0.07 eV per atom and volumes by 1% on average. Its competing phases and elements may have used any of our builds. Put on one zero, their energies agreed within 0.13 meV per atom in nine of ten, but about one magnetic run in fifty ended in another state."}, "notes": ["A learned potential took the relaxation's first steps, and DFT finished it. No distortion of lower symmetry was looked for, except any that an order of spins or orbitals brings, so the crystal may be unstable against one.", "The hull is built from a list of measured and predicted phases of these elements, in the same method. Most of those were relaxed by a learned potential and then loosely by DFT, which in a few left the potential's cell as it was.", "In our tests the cohesive energies of 22 transition metals missed by 0.4 eV per atom on average, and a compound carries its elements' errors in proportion.", "A label such as O1 counts that element's sites, in the structure's order.", "The formation energy is relative to fcc Ag, α-Ga, bcc Mo and O₂ molecules.", "Our list of phases has no other structure of this formula, so none was compared.", "r²SCAN puts Cu's and Ag's filled d levels too high, so such a compound's gap is typically 0.8 to 1.5 eV too narrow, and can close."], "structure": {"cell": {"a": 5.637, "c": 6.365}, "sites": [["Ag", "1a", 0, 0, 0], ["Ga", "1b", 0, 0, 0.5], ["Mo", "2d", "1/3", "2/3", 0.2273], ["O", "2d", "1/3", "2/3", 0.9581], ["O", "6i", 0.1598, 0.8402, 0.3153]], "relaxed_in": "r²SCAN", "before_relaxation": {"source": "a calculated one from the Alexandria database", "space_group": "P-3m1", "cell": {"a": 5.736, "c": 6.521}, "sites": [["Ag", "1a", 0, 0, 0], ["Ga", "1b", 0, 0, 0.5], ["Mo", "2d", "1/3", "2/3", 0.2317], ["O", "2d", "1/3", "2/3", 0.9648], ["O", "6i", 0.1592, 0.8408, 0.3169]]}}, "values": {"formation_energy_eV_per_atom": -1.835, "energy_above_hull_meV_per_atom": 26, "cohesive_energy_eV_per_atom": 5.14, "band_gap_eV": 3.37, "gap_is_direct": false, "least_direct_gap_eV": 3.41, "density_g_per_cm3": 4.72, "volume_Å3_per_atom": 14.6, "magnetic_order": "none", "dimensions_of_bonding": 3, "is_polar": false, "nearest_neighbours_Å": {"Mo–O": 1.71, "Ga–O": 1.95, "Ag–O": 2.54}, "neighbours": {"Ag": "6 O at 2.54 Å", "Ga": "6 O at 1.95 Å [GaO₆ octahedron]", "Mo": "4 O (1 at 1.71 and 3 at 1.78 Å) [MoO₄ tetrahedron]", "O1": "1 Mo at 1.71 Å", "O2": "1 Mo at 1.78 Å, 1 Ga at 1.95 Å (Mo–O–Ga 161°) and 1 Ag at 2.54 Å"}, "shortest_distances_of_other_pairs_Å": {"Ag–Ga": 3.18, "Ag–Mo": 3.56, "Ga–Mo": 3.69}, "lowest_mixture_of_other_formulas": [{"formula": "Ag4Mo5O17", "space_group": "P-1", "share_of_atoms": 0.542, "formation_energy_eV_per_atom": -1.674, "structure_is_by_analogy": true}, {"formula": "Ga2Mo3O12", "space_group": "Pbcn", "share_of_atoms": 0.354, "formation_energy_eV_per_atom": -2.079, "structure_is_by_analogy": true}, {"formula": "Ga2O3", "space_group": "C2/m", "share_of_atoms": 0.104, "formation_energy_eV_per_atom": -2.087, "structure_is_from": "the Materials Project"}], "energy_above_that_mixture_meV_per_atom": 26}, "notes_on_the_results": {"notes": ["Through its 6 O, Ag shares faces with 2 Ga, and corners with 6 Mo. Through its 6 O, Ga shares faces with 2 Ag, and corners with 6 Mo. Through its 4 O, Mo shares corners with 3 Ag and 3 Ga.", "No moments survive from a start with parallel spins.", "The band gap is indirect, from a point near k = (0.17, 0.12, 0) to a point near k = (0, 0.41, 0.34). The least direct gap lies at a point near k = (0, 0.44, 0.2). Here k is in the reciprocal axes of the conventional cell."]}, "run_times": {"relaxation_and_ground_state": ["The learned potential PET-MAD, first guess at the structure, which DFT may not use (12 atoms): 13 s on 4 vCPUs (Intel Xeon).", "r²SCAN single point, 2 runs (12 atoms): 9 s (4×4×4 k-mesh, spin-polarised) and 12 s (288 k-points) on 4 vCPUs (AMD EPYC).", "r²SCAN relaxation (12 atoms, 4×4×4 k-mesh, 7 steps): 13 s on 4 vCPUs (AMD EPYC).", "r²SCAN single point with band energies, 3 runs (12 atoms, 4×4×4 k-mesh): from 11 s (bands at 15 k-points) to 16 s (bands at 79 k-points) on 4 vCPUs (AMD EPYC), summing to 39 s.", "Together these used 5.7 vCPU-minutes."]}}